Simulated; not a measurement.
{"formula": "ScSnMoO6", "space_group": "P4_2nm", "property": "magnetic ordering temperature, exchange couplings and magnons", "method": {"name": "r²SCAN+U (U = 2.7 eV on Mo) fit to collinear orders' energies, with a classical Monte Carlo", "program": "The DFT code and UppASD 6.0.2", "known_error": "On oxides and fluorides with a U it was mostly too low, and came within a quarter of the measured ordering temperature for 7 of 9 in our first test but only 1 of 11 in a second, where it gave 0.1 to 2 times the measured one, and it was far too high for a ferromagnetic iodide."}, "notes": ["These values belong to the calculated collinear order, which may well not be the real one, and another order would have others.", "The couplings are from the energies of collinear orders, with the relaxed crystal held. 12 runs were made, in cells of up to 36 atoms. The k-meshes have 24 to 75 points.", "The magnons are from linear spin-wave theory without anisotropy.", "The Curie–Weiss temperature is much rougher than an ordering temperature, and can have the wrong sign where couplings compete.", "A coupling's neighbours are the number of such pairs that an atom of its first site has, on average.", "With the same couplings, quantum spins S would have mean-field and Curie–Weiss temperatures (S + 1)/S times as large as these classical ones.", "With a U the couplings and magnons may still be too strong. Classical spins order too low, which can hide that in the temperature.", "The values leave out spin–orbit coupling.", "The remaining notes are on the crystal's structure and ground state.", "The gap in r²SCAN+U may be too narrow, but a U on Mo or W can also open a gap in a crystal that is really a metal.", "r²SCAN+U can choose the wrong magnetic order, or give one to a crystal that really has none.", "A U can give moments to a compound with one d electron that really has none, as it does the metal SrVO₃, and VO₂, whose ions really pair."], "structure": {"cell": {"a": 4.71, "c": 9.556}, "sites": [["Sc", "2a", 0, 0, 0], ["Sn", "2a", 0, 0, 0.3368], ["Mo", "2a", 0, 0, 0.6691], ["O", "4c", 0.1894, 0.1894, 0.5093], ["O", "4c", 0.1943, 0.1943, 0.8312], ["O", "4c", 0.2106, 0.2106, 0.1744]], "relaxed_in": "r²SCAN+U (U = 2.7 eV on Mo)", "starting_structure": "a calculated one from the Alexandria database"}, "values": {"neel_temperature_K": 20, "mean_field_temperature_K": 31, "curie_weiss_temperature_K": -32, "model_keeps_the_order": true, "magnon_bandwidth_meV": 17, "fastest_magnon_speed_km_per_s": 12, "slowest_magnon_speed_km_per_s": 5.2, "mean_spins_with_what_they_induce_μB": {"Mo": 1.0}, "chief_couplings": [{"pair": "Mo–Mo", "distance_Å": 4.71, "neighbours": 4, "spins": "parallel", "J_meV": 0.07}, {"pair": "Mo–Mo", "distance_Å": 5.82, "neighbours": 4, "spins": "opposed", "J_meV": -2.04}, {"pair": "Mo–Mo", "distance_Å": 5.82, "neighbours": 4, "spins": "opposed", "J_meV": 0.01}, {"pair": "Mo–Mo", "distance_Å": 6.66, "neighbours": 2, "spins": "parallel", "J_meV": -0.26}]}, "ground_state": {"method": "r²SCAN+U", "program": "dft", "energy_above_hull_meV_per_atom": 28, "magnetic_order": "antiferromagnetic"}, "notes_on_the_results": {"notes": ["They are fitted to E = −Σ J e·e over pairs of unit vectors, so a positive J favours parallel spins. There are 4 couplings, out to 6.7 Å, which take in those of longer bonds. The fit misses the energies by 0.02 meV per spin, where those energies span 8.4 meV per spin.", "All of one atom's couplings add up to: Mo +7.89 meV. In such a sum each counts as positive where it favours this order. In the model, parallel spins lie 8.1 meV per spin above this order, with the structure held.", "In the model this order is stable against every small turn, so no spiral, canting or other order lies lower."]}, "run_times": {"this_property": ["r²SCAN+U single point, 8 runs (spin-polarised): from 25 s (18 atoms, 75 k-points) to 68 s (36 atoms, 32 k-points) on 4 vCPUs (AMD EPYC), summing to 7.3 min.", "r²SCAN+U single point, 4 runs (36 atoms, spin-polarised): from 24 s (24 k-points) to 31 s (32 k-points) on 16 vCPUs (AMD EPYC), summing to 1.8 min.", "UppASD, classical Heisenberg Monte Carlo temperature scan with the model's ground state and spin waves (2 spins and 14 couplings per cell, supercells of some thousands of spins): 20 s on 16 vCPUs (AMD EPYC).", "Together these used 63 vCPU-minutes."]}}